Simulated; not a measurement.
{"formula": "Ta2Ru3Ge", "space_group": "P4/mmm", "property": "band gap", "method": {"name": "HSE06, without phonons or spin–orbit coupling", "program": "dft", "known_error": "In our tests HSE06 closed several narrow gaps, of up to 0.3 eV, and an optical one of 0.75 eV. A zero can also be false where the real crystal has a lower symmetry."}, "caution": "The crystal's structure or ground state is in some doubt; see the notes after the results.", "values": {"band_gap_eV": 0.0}, "structure": {"cell": {"a": 3.031, "c": 9.783}, "sites": [["Ta", "2g", 0, 0, 0.1728], ["Ru", "1c", 0.5, 0.5, 0], ["Ru", "2h", 0.5, 0.5, 0.3495], ["Ge", "1b", 0, 0, 0.5]], "relaxed_in": "r²SCAN", "starting_structure": "a calculated one from the Alexandria database"}, "ground_state": {"method": "r²SCAN", "program": "dft", "energy_above_hull_meV_per_atom": 110, "band_gap_eV": 0.0, "band_gap_with_spin_orbit_eV": 0.0, "magnetic_order": "antiferromagnetic"}, "notes_on_the_results": {"notes": ["The remaining notes are on the crystal's structure and ground state.", "Only some starts reach its moments, and DFT often gives such a metal moments that the real one lacks, so this one's may not be real."]}, "run_times": {"this_property": ["HSE06 single point with band energies (12 atoms, 84 k-points, bands at 13 k-points, spin-polarised): 85 s on 16 vCPUs (AMD EPYC)."]}}